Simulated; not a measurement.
{"formula": "La2NiPd4As3", "space_group": "P-4m2", "property": "orbital make-up of the electronic states", "method": {"name": "r²SCAN, with Löwdin's projections of the states", "program": "our DFT code", "known_error": "In our tests on 61 crystals, our DFT code and VASP agreed within 0.05 eV on a centre and 1 point on a share nine times in ten, but another choice of orbitals often changes a share by 10 to 60% of itself, and typically moves a centre by 0.1 eV, or by 0.3 for an early metal's d and 0.7 for a metal's p."}, "notes": ["Our DFT code projects the states on free atoms' orbitals, made orthogonal by Löwdin's method, and our own script averages over energy, so counts and shares are approximate.", "A shell's centre is the mean energy of the middle 80% of its filled states, over all its element's atoms, and its marks are the means around their 10% and 90% points. Its count includes its share of the bonds, so a formally empty shell has one too.", "Energies are from the Fermi level, and states are counted down to −12 eV, or −17 for La 5d, As 4s and As 4p. A shell may have gaps between its marks, so its centre is a mean and needn't be a level. Weight in a distant band can pull a mark far out, and the centre too.", "Densities of states are of both spins, and are converged to about 5%, except beside narrow peaks and in dips. Those at the Fermi level are averaged over about 0.1 eV, so beside a steep edge they take in its tail.", "The rest of the states lies in shells that aren't named, such as most elements' outer s, or in no orbital, as between the atoms. Most metals' empty p shells aren't projected on, so their neighbours' counts and shares take in part of that weight.", "The d shell of La is wide enough to take in part of the neighbours' states, so its weight in the filled states and at the Fermi level can be too high.", "The f shell of La is empty in the free atom, so its count is mixed in from other states, and its weight in the filled states and at the Fermi level depends much on the projection.", "The remaining notes are on the crystal's structure and ground state.", "r²SCAN can give a metal moments that are too large, or that the real one lacks, and can choose the wrong order."], "caution": "The crystal's structure or ground state is in some doubt; see the notes after the results.", "values": {"filled_shells": {"La 5d": {"electrons_per_atom": 2.1, "centre_eV": -2.64, "lower_mark_eV": null, "upper_mark_eV": -0.4}, "La 4f": {"electrons_per_atom": 0.2, "centre_eV": -1.97, "lower_mark_eV": -4.9, "upper_mark_eV": -0.2}, "Ni 3d": {"electrons_per_atom": 8.8, "centre_eV": -1.46, "lower_mark_eV": -3.5, "upper_mark_eV": -0.4}, "Pd 4d": {"electrons_per_atom": 9.2, "centre_eV": -3.5, "lower_mark_eV": -5.2, "upper_mark_eV": -1.5}, "As 4s": {"electrons_per_atom": 1.5, "centre_eV": -11.69, "lower_mark_eV": -12.1, "upper_mark_eV": -6.8}, "As 4p": {"electrons_per_atom": 3.6, "centre_eV": -3.77, "lower_mark_eV": -5.8, "upper_mark_eV": -0.7}}, "states_at_the_fermi_level_per_eV_per_atom": 0.53, "mean_states_per_eV_per_atom_in_ranges_from_the_fermi_level": {"−1.5 to 0 eV": 0.91, "−0.3 to 0 eV": 0.77, "0 to 0.3 eV": 0.44, "0 to 1.5 eV": 0.41}, "shares_at_the_fermi_level_percent": {"Pd 4d": 25, "Ni 3d": 25, "As 4p": 22, "La 5d": 18, "La 4f": 3, "As 4s": 1, "the rest": 7}, "states_at_the_fermi_level_per_eV_per_atom_of_its_element": {"La 5d": 0.47, "La 4f": 0.083, "Ni 3d": 1.3, "Pd 4d": 0.33, "As 4s": 0.022, "As 4p": 0.38}}, "structure": {"cell": {"a": 4.367, "c": 9.99}, "sites": [["La", "2g", 0, 0.5, 0.2484], ["Ni", "1a", 0, 0, 0], ["Pd", "1c", 0.5, 0.5, 0.5], ["Pd", "1d", 0, 0, 0.5], ["Pd", "2g", 0, 0.5, 0.8834], ["As", "1b", 0.5, 0.5, 0], ["As", "2g", 0, 0.5, 0.6362]], "relaxed_in": "r²SCAN", "starting_structure": "a calculated one from the Alexandria database"}, "ground_state": {"method": "r²SCAN", "program": "our DFT code", "energy_above_hull_meV_per_atom": 86, "magnetic_order": "antiferromagnetic", "kind_of_order_is_decided_in_this_method": false}, "notes_on_the_results": {"notes": ["Part of La 5d lies far down, among the s bands, which pull its lower mark down to −7.7 eV, so that isn't given as a value.", "Within 1.5 eV of the Fermi level the density of states, per eV and atom and averaged over about 0.1 eV, is highest (1.19) at −0.80 eV. It stays above half of that from −2.12 to −0.03 eV, which reaches beyond those 1.5 eV. Within 1.5 eV of the Fermi level it is lowest (0.33) at +0.75 eV.", "The remaining notes are on the crystal's structure and ground state.", "The magnetic order is undecided, since the lowest states are too close to rank with confidence."]}, "run_times": {"this_property": ["Our DFT code, r²SCAN single point with density of states (20 atoms, 192 k-points, 900-point k-mesh for the density of states, spin-polarised): 6.8 min on 16 vCPUs (Intel Xeon)."]}}